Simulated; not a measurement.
{"formula": "MoMnP", "space_group": "P-62m", "property": "altermagnetism and spin splitting", "method": {"name": "r²SCAN", "program": "dft", "known_error": "Its classing of a given order agreed with a second analysis for all 137 antiferromagnets in our tests, so it is as sure as the calculated order and structure."}, "notes": ["The remaining notes are on the crystal's structure and ground state.", "r²SCAN can give a metal moments that are too large, or that the real one lacks, and can choose the wrong order."], "caution": "The crystal's structure or ground state is in some doubt; see the notes after the results.", "values": {"is_altermagnet": false, "largest_spin_moment_within_a_sphere_μB": 2.53}, "structure": {"cell": {"a": 6.039, "c": 3.64}, "sites": [["Mo", "3f", 0.4093, 0, 0], ["Mn", "3g", 0.7515, 0, 0.5], ["P", "1a", 0, 0, 0], ["P", "2d", "1/3", "2/3", 0.5]], "relaxed_in": "r²SCAN", "starting_structure": "a calculated one from the Alexandria database"}, "ground_state": {"method": "r²SCAN", "program": "dft", "energy_above_hull_meV_per_atom": 21, "magnetic_order": "antiferromagnetic"}, "notes_on_the_results": {"notes": ["In the calculated order, spins are parallel out to 3.64 Å, and opposed in 2/3 of the Mn–Mn pairs at 4.00 Å and in none at 4.47 Å. The real crystal's pattern can be another.", "It isn't an altermagnet, since a translation takes one spin's atoms to the other's, which makes the two spins' bands the same at every k-point. None of the orders that were searched is one.", "The remaining notes are on the crystal's structure and ground state.", "Another structure of this formula, one built by analogy with a form of MoFeP, in space group Pnma, lies 12 meV per atom below the crystal.", "A non-collinear magnetic order, of which none was calculated, is likely to be lower.", "In its magnetic order, a distortion strains the crystal by up to 0.4% and shifts atoms by up to 0.02 Å, which is averaged out in the structure that is given."]}}